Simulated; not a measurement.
{"formula": "Y3RhAl3Sn2", "space_group": "P-62m", "property": "electric field gradients and quadrupole couplings", "method": {"name": "r²SCAN", "program": "dft", "known_error": "In our tests on 74 crystals, 83 quadrupole couplings of various elements lay typically 10% from the measured ones, and within 25% four times in five, though small ones can be far off."}, "notes": ["The gradients are for atoms at rest. Vzz is the tensor's principal value of largest size. A coupling is the size of eQVzz/h, for the isotope's tabulated quadrupole moment Q (Stone, IAEA, INDC(NDS)-0833, 2021).", "Spin–orbit coupling is left out, which can move the gradients at and beside Sn. In our tests it moved some heavy elements' by next to nothing, and Bi's in Bi₂Se₃ by over half."], "caution": "Some of these results are doubtful; see the notes after them.", "structure": {"cell": {"a": 7.219, "c": 4.342}, "sites": [["Y", "3f", 0.3965, 0, 0], ["Rh", "1a", 0, 0, 0], ["Al", "3g", 0.7808, 0, 0.5], ["Sn", "2d", "1/3", "2/3", 0.5]], "relaxed_in": "r²SCAN", "starting_structure": "a calculated one from the Alexandria database"}, "values": {"sites": {"Y": {"Vzz_1e21_V_per_m2": 2.39, "asymmetry": 0.12}, "Rh": {"Vzz_1e21_V_per_m2": 2.3, "asymmetry": 0.0}, "Al": {"Vzz_1e21_V_per_m2": -2.77, "asymmetry": 0.09, "Vzz_axis": "along c", "isotope": "27Al", "quadrupole_coupling_size_MHz": 9.81, "highest_NQR_line_MHz": 2.94}, "Sn": {"Vzz_1e21_V_per_m2": -14.9, "asymmetry": 0.0}}}, "ground_state": {"method": "r²SCAN", "program": "dft", "energy_above_hull_meV_per_atom": 54, "magnetic_order": "none"}, "notes_on_the_results": {"notes": ["By Löwdin's projections, Al's p orbital along the axis of Vzz holds 0.92 electrons, and the two across it 0.68 each on average. These counts move charge from anions to cations, so they compare only between sites with like neighbours, and to about 0.03 electron. In our tests such counts followed large changes of a gradient, but not always those of about 10%.", "At Y, Rh and Sn, a coarser mesh of k-points may change the gradient by up to a quarter, or by 0.04 × 10²¹ V/m² where it is small."]}, "run_times": {"this_property": ["r²SCAN single point with electric field gradients (9 atoms, 2,736 k-points): 18 s on 16 vCPUs (AMD EPYC).", "r²SCAN single point with electric field gradients (9 atoms, 1,215 k-points): 42 s on 4 vCPUs (Intel Xeon).", "r²SCAN single point (9 atoms, 588 k-points): 26 s on 4 vCPUs (Intel Xeon).", "Together these used 9.3 vCPU-minutes."]}}